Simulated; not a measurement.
{"formula": "Pb3(B3O7)(NO3)", "space_group": "Pnma", "property": "relaxed structure and ground state", "method": {"name": "rev-vdW-DF2", "program": "VASP 6.6.1", "in_general": "The crystal is relaxed with density functional theory in VASP, a plane-wave PAW code, using rev-vdW-DF2, a nonlocal van der Waals functional, with spin. DFT starts from a learned potential's guess (PET-MAD or PET-OMat) where that lies near the starting structure, and from the starting structure too where the guess goes far. A few collinear magnetic orders are tried wherever a moment survives, and the relaxation keeps the starting symmetry unless such an order lowers it. All this is at 0 K, for perfectly ordered crystals, without zero-point energy, spin–orbit coupling or a Hubbard U. VASP gives the energies, forces and stresses, and our own optimiser moves the atoms and the cell, with the stress corrected for the finite cutoff.", "caveats": ["Spin–orbit coupling, which is left out, may narrow this gap. In our tests on 186 insulators with lead, pooled over methods from PBE and r²SCAN to hybrids and G₀W₀, it took 0.3 eV off the gap in the median, and up to 1.4."]}, "values": {"volume_Å3_per_atom": 13.7, "density_g_per_cm3": 5.9, "formation_energy_eV_per_atom": -1.707, "band_gap_eV": 3.0, "least_direct_gap_eV": 3.03, "magnetic_order": "none"}, "structure": {"cell": {"a": 10.399, "b": 8.066, "c": 11.108}, "sites": [["Pb", "4c", 0.2275, 0.25, 0.0359], ["Pb", "8d", 0.0768, 0.5205, 0.7703], ["B", "4c", 0.1608, 0.25, 0.3023], ["B", "8d", 0.1226, 0.0988, 0.496], ["N", "4c", 0.3855, 0.25, 0.5873], ["O", "4c", 0.0564, 0.25, 0.2116], ["O", "4c", 0.1036, 0.25, 0.5557], ["O", "4c", 0.2849, 0.25, 0.2381], ["O", "4c", 0.3708, 0.25, 0.7001], ["O", "8d", 0.1042, 0.6137, 0.0309], ["O", "8d", 0.1196, 0.5436, 0.5624], ["O", "8d", 0.1518, 0.0961, 0.3752]], "relaxed_in": "rev-vdW-DF2", "starting_structure": "a measured one from the Crystallography Open Database", "before_relaxation": {"space_group": "Pnma", "cell": {"a": 10.348, "b": 7.891, "c": 11.212}, "sites": [["Pb", "4c", 0.2237, 0.25, 0.0362], ["Pb", "8d", 0.0867, 0.5191, 0.7647], ["B", "4c", 0.1539, 0.25, 0.3043], ["B", "8d", 0.1232, 0.0974, 0.4963], ["N", "4c", 0.3838, 0.25, 0.5942], ["O", "4c", 0.0437, 0.25, 0.2223], ["O", "4c", 0.1002, 0.25, 0.5538], ["O", "4c", 0.2734, 0.25, 0.2332], ["O", "4c", 0.3616, 0.25, 0.7012], ["O", "8d", 0.1024, 0.6151, 0.0377], ["O", "8d", 0.1209, 0.5484, 0.561], ["O", "8d", 0.1527, 0.0952, 0.3767]]}}, "measured": ["Measured at an unlisted temperature: a = 10.348 Å, b = 7.891 Å and c = 11.212 Å (Song et al., Inorganic Chemistry, 2013; COD 4335616). The relaxed volume is 1.8% larger. In the measured cell, the relaxed fractional coordinates put every atom within 0.18 Å of its measured place."], "notes_on_the_results": {"notes": ["Relaxed Pb₃(B₃O₇)(NO₃): space group Pnma, 68 atoms in the primitive cell, 13.70 Å³ per atom, 5.90 g/cm³", "Neighbours: Pb1 has 4 O (3 at 2.32 and 1 at 2.64 Å) [PbO₄, all to one side, with angles of 57, 73, 92 and 112°]. Pb2 has 8 O (3 at 2.32 to 2.37 and 5 at 2.94 to 3.11 Å) [1 more O at 3.24 Å]. B1 has 4 O (1 at 1.47, 1 at 1.48 and 2 at 1.49 Å). B2 has 3 O (1 at 1.37, 1 at 1.38 and 1 at 1.40 Å). N has 3 O (1 at 1.26 and 2 at 1.27 Å). O1 has 1 B at 1.48 Å and 3 Pb (2 at 2.32 and 1 at 2.64 Å). O2 has 2 B at 1.40 Å (121° apart). O3 has 1 B at 1.47 Å and 3 Pb (1 at 2.32 and 2 at 2.37 Å). O4 has 1 N at 1.26 Å. O5 has 1 N at 1.27 Å and 1 Pb at 3.00 Å (N–O–Pb 134°). O6 has 1 B at 1.37 Å and 2 Pb at 2.32 and 2.36 Å. O7 has 2 B at 1.38 and 1.49 Å (122° apart) and 1 Pb at 2.94 Å. The shortest Pb–B distance is 3.04 Å, Pb–N 3.35 Å and Pb–Pb 3.70 Å.", "Formation energy: −1.707 eV per atom, from fcc Pb (space group Fm-3m), α-rhombohedral B (space group R-3m), N₂ molecules and O₂ molecules.", "Magnetism: no moments survive from a start with parallel spins.", "Band gap (rev-vdW-DF2): 3.00 eV, indirect, from Γ to the zone-boundary point k = (0.5, 0, 0.5). The least direct gap is 3.03 eV, at Γ. Spin–orbit coupling, which is left out, may narrow this gap. In our tests on 186 insulators with lead, pooled over methods from PBE and r²SCAN to hybrids and G₀W₀, it took 0.3 eV off the gap in the median, and up to 1.4. Here k is in the reciprocal axes of the conventional cell."]}, "run_times": {"this_calculation": ["The learned potential PET-MAD, first guess at the structure, which DFT may not use (68 atoms): 22 s on 4 vCPUs (Intel Xeon).", "VASP, rev-vdW-DF2 single point (68 atoms, 8 k-points, spin-polarised, light settings): 13 min on 32 vCPUs (Intel Xeon).", "The learned potential PET-OMat, finite-difference Hessian to precondition DFT's relaxation, 2 runs (68 atoms): 18 to 24 s each on 4 vCPUs.", "VASP, rev-vdW-DF2 relaxation, 2 runs (68 atoms): 43 min (24 k-points, 3 steps) and 46 min (8 k-points, 6 steps) on 32 vCPUs (AMD EPYC).", "VASP, rev-vdW-DF2 single point with band energies (68 atoms, 12 k-points, bands at 65 k-points): 55 min on 32 vCPUs (AMD EPYC).", "Together these used 83 vCPU-hours."]}}